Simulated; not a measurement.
{"formula": "LiAgCu2O2", "space_group": "Ibam", "property": "Bader charges", "method": {"name": "r²SCAN, with Bader's analysis of the density", "program": "our DFT code", "known_error": "In our tests on over 100 crystals, our DFT code's and VASP's mean charges of an element differed by 0.01 e in the median, and by about 0.3 e at most, in perchlorates, where our DFT code's match a calculation with all the electrons."}, "notes": ["A Bader charge is not an oxidation state: in a salt it's usually smaller, and in an alloy it also counts how the atoms share the space.", "Our own script averages the atoms' charges, and gives any maximum of the density on a bond between two like atoms of a non-metal or metalloid to those atoms.", "The remaining notes are on the crystal's structure and ground state.", "r²SCAN binds monovalent Cu in oxides too weakly against divalent Cu and the metal, by about 0.1 eV for each Cu atom in our test against measurement. So it makes Cu₂O unstable against CuO and Cu, though the real one is stable.", "r²SCAN puts Cu's and Ag's filled d levels too high, so such a compound's gap is typically 0.8 to 1.5 eV too narrow, and can close."], "values": {"mean_charges_e": {"Li": 0.9, "Ag": 0.38, "Cu": 0.56, "O": -1.2}, "mean_basin_volumes_Å3": {"Li": 3.0, "Ag": 17.2, "Cu": 13.6, "O": 12.4}}, "structure": {"cell": {"a": 6.04, "b": 8.94, "c": 5.358}, "sites": [["Li", "4a", 0, 0, 0.25], ["Ag", "4d", 0.5, 0, 0], ["Cu", "8e", 0.25, 0.25, 0.25], ["O", "8j", 0.1759, 0.1168, 0]], "relaxed_in": "r²SCAN", "starting_structure": "a calculated one from the Open Quantum Materials Database"}, "ground_state": {"method": "r²SCAN", "program": "our DFT code", "energy_above_hull_meV_per_atom": 78, "magnetic_order": "none"}, "run_times": {"this_property": ["Our DFT code, r²SCAN single point with Bader charges (12 atoms, 288 k-points): 13 s on 4 vCPUs (AMD EPYC)."]}}